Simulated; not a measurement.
{"formula": "Cs2RbK(TeO3)2", "space_group": "P-3m1", "property": "spin–orbit splittings at the band edges", "method": {"name": "r²SCAN with spin–orbit coupling", "program": "dft", "known_error": "In our tests on 11 semiconductors with no atom heavier than tellurium, r²SCAN's split-off energies were typically 5% under the measured ones (in Carrier and Wei, arXiv:cond-mat/0403409), while its gaps are usually too narrow, and its spin splittings have had only one test against measurement (Sakano et al., arXiv:1205.3005)."}, "notes": ["The bands, and so the gap, were made self-consistent with spin–orbit coupling, with no atom moved.", "The crystal has an inversion, which with time reversal keeps every level twofold, so no band's spins are split.", "The remaining notes are on the crystal's structure and ground state.", "The gap in r²SCAN is typically 20 to 30% too narrow, by our tests."], "structure": {"cell": {"a": 6.514, "c": 7.702}, "sites": [["Cs", "2d", "1/3", "2/3", 0.3584], ["Rb", "1a", 0, 0, 0], ["K", "1b", 0, 0, 0.5], ["Te", "2d", "1/3", "2/3", 0.8361], ["O", "6i", 0.1862, 0.8138, 0.7276]], "relaxed_in": "r²SCAN", "starting_structure": "a calculated one from the Open Quantum Materials Database"}, "values": {"r²SCAN_gap_without_the_coupling_eV": 3.84, "r²SCAN_gap_with_the_coupling_eV": 3.84, "valence_top_at": "A", "conduction_bottom_at": "K", "valence_spin_splitting_meV": 0, "valence_spin_splitting_coefficient_α_eV_Å": 0, "conduction_spin_splitting_meV": 0, "conduction_spin_splitting_coefficient_α_eV_Å": 0}, "ground_state": {"method": "r²SCAN", "program": "dft", "energy_above_hull_meV_per_atom": 0, "magnetic_order": "none"}, "notes_on_the_results": {"notes": ["Without the coupling, neither edge is a threefold level that lies clear of the other bands, so no split-off energy is given.", "The remaining notes are on the crystal's structure and ground state.", "The crystal's relaxation began in space group P321 with 12 atoms in the primitive cell, and ended within 0.03 Å of the higher symmetry of space group P-3m1."]}, "run_times": {"this_property": ["r²SCAN+SOC single point with band energies (12 atoms, 36 k-points, with a search for the band edges over many further k-points): 14 s on 16 vCPUs (Intel Xeon)."]}}